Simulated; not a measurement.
{"formula": "EuMgPd", "space_group": "Pnma", "property": "magnetic ordering temperature, exchange couplings and magnons", "method": {"name": "r²SCAN+U (U = 5.4 eV on Eu) linear response, with a classical Monte Carlo", "program": "The DFT code and UppASD 6.0.2"}, "notes": ["These values belong to the calculated collinear order, which may well not be the real one, and another order would have others.", "The spins are turned slightly, with all the electrons free to relax, and the energy is mapped on E = −Σ J e·e over pairs of unit vectors, so a positive J favours parallel spins.", "The model leaves out anisotropy, which can hold a collinear order against a small gain.", "The Curie–Weiss temperature is much rougher than an ordering temperature, and can have the wrong sign where couplings compete.", "A coupling's neighbours are the number of such pairs that an atom of its first site has, on average.", "The remaining notes are on the crystal's structure and ground state.", "r²SCAN puts Eu's filled 4f levels too high, which narrows the gap of a compound of divalent Eu or closes it, and its volume can be 5% too small.", "r²SCAN can choose the wrong magnetic order in a metal."], "caution": "Some of these results are doubtful; see the notes after them.", "values": {"curie_temperature_K": null, "mean_field_temperature_K": null, "curie_weiss_temperature_K": 7.8, "model_keeps_the_order": false, "magnon_bandwidth_meV": null, "mean_spins_with_what_they_induce_μB": {"Eu": 7.21}, "chief_couplings": [{"pair": "Eu–Eu", "distance_Å": 3.78, "neighbours": 2, "J_meV": 3.28}, {"pair": "Eu–Eu", "distance_Å": 3.94, "neighbours": 2, "J_meV": 0.21}, {"pair": "Eu–Eu", "distance_Å": 4.36, "neighbours": 2, "J_meV": -0.8}, {"pair": "Eu–Eu", "distance_Å": 5.82, "neighbours": 4, "J_meV": 0.45}, {"pair": "Eu–Eu", "distance_Å": 7.9, "neighbours": 2, "J_meV": -0.48}, {"pair": "Eu–Eu", "distance_Å": 8.48, "neighbours": 4, "J_meV": -0.39}, {"pair": "Eu–Eu", "distance_Å": 8.64, "neighbours": 4, "J_meV": -0.42}, {"pair": "Eu–Eu", "distance_Å": 8.64, "neighbours": 2, "J_meV": -0.18}]}, "structure": {"cell": {"a": 7.458, "b": 4.361, "c": 8.638}, "sites": [["Eu", "4c", 0.0336, 0.25, 0.1764], ["Mg", "4c", 0.1352, 0.25, 0.5597], ["Pd", "4c", 0.2703, 0.25, 0.8756]], "relaxed_in": "r²SCAN", "starting_structure": "a measured one from the Crystallography Open Database"}, "ground_state": {"method": "r²SCAN", "program": "dft", "energy_above_hull_meV_per_atom": 0, "magnetic_order": "ferromagnetic", "kind_of_order_is_decided_in_this_method": false}, "notes_on_the_results": {"notes": ["Europium's couplings are weak, so they can be sensitive to the PAW data, to the U, and to the orbitals on which that acts, which here are orthogonalised pseudo-atomic ones.", "In this calculation it is a metal.", "All of one atom's couplings add up to: Eu +2.02 meV. The model fades them out between 12 and 24 Å, and each sum is of the faded ones, though the chief couplings are given whole. Couplings that aren't listed change these sums markedly.", "Cooled in UppASD, the model ends in a spiral with a period of about 13 Å, 3.3 meV per spin below this order. That gain is 76.4% of the cooled state's energy. In that state the Eu–Eu pairs at 3.78 Å that are parallel in this order have a mean cosine of +0.50, and the Eu–Eu pairs at 8.48 Å that are parallel in this order have a mean cosine of −1.00.", "In a classical Monte Carlo (UppASD) the cooled state orders at 20 K, against 33 K in mean field. Since that state isn't the collinear order that was calculated, neither of its temperatures is given as a value. Couplings from small turns may not hold so far from the calculated order, so they suggest only that turning some spins would lower it.", "The response is on a k-mesh of 448 points, with a smearing of 0.1 eV.", "A metal's distant couplings converge slowly. In our test on 142 metals of up to 16 atoms, by the force theorem, a k-mesh 1.5 times as fine, with the couplings faded out by 36 Å, changed the mean-field temperature by a median 1%. It changed those stiffnesses and magnon speeds that we would give as values by a median 3%, and one in ten by over 14%, and it reversed the order's stability against small turns in 9 of the metals.", "The remaining notes are on the crystal's structure and ground state.", "Learned potentials relaxed some other structures of this formula and put them higher, and DFT didn't calculate them, so one may still be lower.", "The magnetic order is undecided, since the lowest states are too close to rank with confidence."]}, "run_times": {"this_property": ["r²SCAN+U single point (12 atoms, 48 k-points, spin-polarised, light settings): 23 s on 4 vCPUs (AMD EPYC).", "r²SCAN+U single point with exchange couplings (12 atoms, 448 k-points, spin-polarised): 32 min on 60 vCPUs (Intel Xeon).", "UppASD, classical Heisenberg Monte Carlo temperature scan with the model's ground state (4 spins and 1,628 couplings per cell, supercells of some thousands of spins): 9.0 min on 2 vCPUs (AMD EPYC).", "Together these used 32 vCPU-hours."]}}